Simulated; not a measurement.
{"formula": "Cs2KInBi2", "space_group": "Ibam", "property": "effective masses", "method": {"name": "r²SCAN+rVV10 without spin–orbit coupling or phonons, as the bare bands' conductivity masses, averaged over each edge's carriers at 300 K", "program": "The DFT code and BoltzTraP2 26.3.1", "known_error": "In our tests on two lead chalcogenides, of whose gaps spin–orbit coupling takes much, masses without it were about four times the measured ones or more."}, "notes": ["A carrier's mass is the harmonic mean over directions.", "The distance to the next band is the least at one k-point, among the states within 0.1 eV of the edge.", "Coordinates of k are in the reciprocal axes of the conventional cell.", "The remaining notes are on the crystal's structure and ground state.", "The ground state's two gaps alone don't show whether spin–orbit coupling has inverted the bands.", "Without spin–orbit coupling, the gap in r²SCAN+rVV10 of a compound of Pb, Bi or Po can be far wider than the real one, as it is in PbTe and Bi₂Te₃.", "With spin–orbit coupling a gap in r²SCAN+rVV10 is usually too narrow, unless the bands are inverted, so it needn't be nearer the real one than the gap without."], "caution": "Some of these results are doubtful; see the notes after them.", "values": {"electron_mass_mₑ": 0.13, "electron_masses_by_direction_mₑ": {"along c": 0.11, "along a": 0.12, "along b": 0.16}, "electron_density_of_states_mass_mₑ": 0.12, "effective_density_of_conduction_states_at_300_K_per_cm3": 1.1e+18, "conduction_bottom_at": "Γ", "distance_to_the_next_conduction_band_eV": 0.57, "hole_mass_mₑ": 1.1, "hole_masses_by_direction_mₑ": {"along a": 0.47, "along c": 2.5, "along b": 4.1}, "hole_density_of_states_mass_mₑ": 2.2, "effective_density_of_valence_states_at_300_K_per_cm3": 8e+19, "valence_top_at": "near k = (0, 0.67, 0)", "distance_to_the_next_valence_band_eV": 0.03}, "structure": {"cell": {"a": 8.065, "b": 17.031, "c": 7.708}, "sites": [["Cs", "8j", 0.2529, 0.3309, 0], ["K", "4a", 0, 0, 0.25], ["In", "4b", 0.5, 0, 0.25], ["Bi", "8j", 0.1985, 0.5979, 0]], "relaxed_in": "r²SCAN+rVV10", "starting_structure": "a calculated one from the Alexandria database"}, "ground_state": {"method": "r²SCAN+rVV10", "program": "dft", "energy_above_hull_meV_per_atom": 0, "magnetic_order": "none"}, "notes_on_the_results": {"notes": ["Spin–orbit coupling, which is left out, takes much of HSE06's gap, so the real masses may be far from these, and even several times lighter.", "Spin–orbit coupling may invert these bands, which would make these masses false."]}, "run_times": {"this_property": ["r²SCAN+rVV10 single point with band energies, 6 runs (12 atoms, 48 k-points): from 10 s (bands at 26 k-points) to 35 s (bands at 249 k-points) on 16 vCPUs, summing to 2.5 min.", "r²SCAN+rVV10 single point with band energies (12 atoms, 48 k-points, bands at 1 k-point): 21 s on 4 vCPUs (AMD EPYC).", "BoltzTraP2, band interpolation and Boltzmann transport (12 atoms, 5 bands, 504 irreducible k-points): 10 s on 4 vCPUs (Intel Xeon).", "Together these used 42 vCPU-minutes."]}}